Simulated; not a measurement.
{"formula": "Cu3Mo2O9", "space_group": "Pnma", "property": "band gap", "method": {"name": "HSE06, without phonons or spin–orbit coupling", "program": "dft", "known_error": "In our tests on nine magnetic oxides of copper, HSE06's gap was always wider than the measured one, by 1.4 eV on average."}, "notes": ["Excitations within a partly filled d shell can absorb light far below this gap.", "Coordinates of k are in the reciprocal axes of the conventional cell.", "The remaining notes are on the crystal's structure and ground state.", "A real form can lie above another if it is made at high pressure or temperature. DFT can also misrank two forms, as r²SCAN puts rutile above anatase, and hcp Co above bcc.", "r²SCAN can choose the wrong magnetic order, or give one to a crystal that really has none."], "caution": "The crystal's structure or ground state is in some doubt; see the notes after the results.", "structure": {"cell": {"a": 7.777, "b": 6.835, "c": 14.597}, "sites": [["Cu", "4a", 0, 0, 0], ["Cu", "4c", 0.1561, 0.25, 0.1344], ["Cu", "4c", 0.3023, 0.25, 0.9327], ["Mo", "4c", 0.138, 0.25, 0.3813], ["Mo", "4c", 0.2493, 0.25, 0.6582], ["O", "4c", 0.0435, 0.25, 0.6069], ["O", "4c", 0.0932, 0.25, 0.0066], ["O", "4c", 0.1761, 0.25, 0.2624], ["O", "4c", 0.2232, 0.25, 0.7748], ["O", "4c", 0.4185, 0.25, 0.0976], ["O", "8d", 0.1279, 0.5373, 0.1231], ["O", "8d", 0.2312, 0.0358, 0.4309]], "relaxed_in": "r²SCAN", "starting_structure": "a measured one from the Crystallography Open Database"}, "values": {"band_gap_eV": 3.45, "gap_type": "indirect, but nearly direct", "valence_top_at": "zone-boundary point k = (0.5, 0, 0)", "conduction_bottom_at": "Γ", "least_direct_gap_eV": 3.47, "least_direct_gap_at": "zone-boundary point k = (0.5, 0, 0)", "sizes_of_the_largest_moments_within_atomic_spheres_μB": {"Cu": 0.77, "O": 0.16}}, "measured": ["Measured: ordered moment 0.74 μB (for Cu, the largest of the copper sites' moments, at 1.6 K, by neutron diffraction, on a powder)."], "ground_state": {"method": "r²SCAN", "program": "dft", "energy_above_hull_meV_per_atom": 10, "band_gap_eV": 1.21, "magnetic_order": "antiferromagnetic"}, "notes_on_the_results": {"notes": ["The remaining notes are on the crystal's structure and ground state.", "Another structure of this formula, one from the Materials Project in space group P-1, lies 7 meV per atom below the crystal.", "In its magnetic order, a distortion shifts atoms by up to 0.01 Å, which is averaged out in the structure that is given."]}, "run_times": {"this_property": ["HSE06 single point with band energies (56 atoms, 8 k-points, bands at 5 k-points, spin-polarised): 5.1 min on 32 vCPUs (AMD EPYC)."]}}